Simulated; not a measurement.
{"formula": "Pa8TiS17", "space_group": "C2/m", "property": "relaxed structure and formation energy", "method": {"name": "r²SCAN", "program": "dft", "known_error": "On compounds of Pa to Cm in our tests, with or without rVV10, it missed over 50 measured formation enthalpies by 0.07 to 0.08 eV per atom and 147 volumes by 2.2% on average. Its competing phases and elements may have used any of our builds. Put on one zero, their energies agreed within 0.13 meV per atom in nine of ten, but about one magnetic run in fifty ended in another state."}, "notes": ["A learned potential took the relaxation's first steps, and DFT finished it. No distortion of lower symmetry was looked for, except any that an order of spins or orbitals brings, so the crystal may be unstable against one.", "The values with spin–orbit coupling rest on a further run, with no atom moved and the spins started along c. All the others leave it out. With Pa to Cm we haven't tested the coupling's effect on the formation energy against measurement, and it can differ much between functionals and between programs.", "The hull is built from a list of measured and predicted phases of these elements, in the same method. Most of those were relaxed by a learned potential and then loosely by DFT, which in a few left the potential's cell as it was.", "In our tests the cohesive energies of 22 transition metals missed by 0.4 eV per atom on average, and a compound carries its elements' errors in proportion.", "In our tests the cohesive energies of Th to Cm missed by up to 1 eV per atom.", "A label such as Pa1 counts that element's sites, in the structure's order.", "The formation energy is relative to tetragonal Pa, ω-Ti (lower in r²SCAN than its usual form) and orthorhombic S₈.", "Our list of phases has no other structure of this formula, so none was compared.", "Few compounds of Pa have been made, so a missing competing phase is likelier than usual.", "A partly filled 5f shell has several states in r²SCAN, and a calculation can end in one that is up to 0.1 eV per atom above the lowest, with another gap and another ranking of the magnetic orders.", "The moments on protactinium are the spins alone, without the orbital moment, which opposes the spin and is usually as large or larger. The real moments on protactinium, and their order, may be quite different, or they may vanish.", "Protactinium has no stable isotope, so this crystal is radioactive.", "Without a U, r²SCAN can turn an insulating sulfide or selenide with moments into a metal, as r²SCAN did GaV₄S₈ in our tests, though most such metals had no gap in HSE06 either.", "r²SCAN can give a metal moments that are too large, or that the real one lacks, and can choose the wrong order."], "caution": "Some of these results are doubtful; see the notes after them.", "values": {"formation_energy_eV_per_atom": -1.912, "energy_above_hull_meV_per_atom": 0, "cohesive_energy_eV_per_atom": 5.99, "band_gap_eV": 0.0, "states_at_fermi_level_per_eV_per_atom": 0.33, "unenhanced_sommerfeld_coefficient_mJ_per_K2_per_mol_of_atoms": 0.77, "density_g_per_cm3": 6.94, "volume_Å3_per_atom": 22.45, "magnetic_order": "ferromagnetic", "kind_of_order_is_decided_in_this_method": true, "net_moment_μB_per_formula_unit": 10.0, "formation_energy_with_spin_orbit_eV_per_atom": -1.915, "band_gap_with_spin_orbit_eV": 0.0, "states_at_fermi_level_with_spin_orbit_per_eV_per_atom": 0.65, "dimensions_of_bonding": 3, "is_polar": false, "nearest_neighbours_Å": {"Ti–S": 2.39, "Pa–S": 2.73}, "neighbours": {"Pa1": "8 S at 2.76 to 2.83 Å [PaS₈ triangular dodecahedron]", "Pa2 and Pa3": "8 S at 2.73 to 3.01 Å", "Ti": "6 S (2 at 2.39 and 4 at 2.47 Å) [TiS₆ octahedron, angles 83 to 97°]", "S1": "6 Pa (2 at 2.83 and 4 at 2.95 Å)", "S2 and S7": "1 Ti at 2.39 to 2.47 Å and 3 Pa at 2.73 to 2.93 Å", "S3, S4 and S6": "4 Pa at 2.76 to 2.88 Å", "S5": "4 Pa (2 at 2.88, 1 at 2.95 and 1 at 3.01 Å)"}, "shortest_distances_of_other_pairs_Å": {"Pa–Ti": 3.94}, "lowest_mixture_of_other_formulas": [{"formula": "PaS2", "space_group": "P-62m", "share_of_atoms": 0.923, "formation_energy_eV_per_atom": -1.915, "structure_is_by_analogy": true}, {"formula": "TiS", "space_group": "P-6m2", "share_of_atoms": 0.077, "formation_energy_eV_per_atom": -1.651, "structure_is_from": "the Materials Project"}], "energy_above_that_mixture_meV_per_atom": -17}, "structure": {"cell": {"a": 13.366, "b": 8.499, "c": 10.469, "beta": 100.99}, "sites": [["Pa", "4i", 0.2031, 0, 0.459], ["Pa", "4i", 0.316, 0, 0.9827], ["Pa", "8j", 0.0588, 0.2419, 0.702], ["Ti", "2a", 0, 0, 0], ["S", "2c", 0, 0, 0.5], ["S", "4i", 0.0605, 0, 0.2301], ["S", "4i", 0.212, 0, 0.7244], ["S", "4i", 0.3028, 0, 0.2472], ["S", "4i", 0.4817, 0, 0.8329], ["S", "8j", 0.1277, 0.3045, 0.466], ["S", "8j", 0.1325, 0.1918, 0.9712]], "relaxed_in": "r²SCAN", "before_relaxation": {"source": "a guess, made by putting other elements into another crystal's structure, and relaxing or resizing it with learned potentials", "space_group": "C2/m", "cell": {"a": 13.366, "b": 8.496, "c": 10.501, "beta": 101.12}, "sites": [["Pa", "4i", 0.2045, 0, 0.4567], ["Pa", "4i", 0.3154, 0, 0.9799], ["Pa", "8j", 0.0571, 0.2446, 0.7035], ["Ti", "2a", 0, 0, 0], ["S", "2c", 0, 0, 0.5], ["S", "4i", 0.0606, 0, 0.2292], ["S", "4i", 0.2083, 0, 0.7218], ["S", "4i", 0.3038, 0, 0.2455], ["S", "4i", 0.4778, 0, 0.8321], ["S", "8j", 0.128, 0.304, 0.468], ["S", "8j", 0.1322, 0.1934, 0.9705]]}}, "notes_on_the_results": {"notes": ["The states at the Fermi level are averaged over about 0.1 eV. Its bands overlap so little that this average may be what gives it most of them, so they and the Sommerfeld coefficient are only rough.", "Through its 8 S, Pa1 shares faces with 4 Pa, edges with 4 Pa, and corners with 5 Pa and 1 Ti. Through its 8 S, Pa2 shares faces with 2 Pa, edges with 5 Pa and 1 Ti, and corners with 4 Pa and 2 Ti. Through its 8 S, Pa3 shares faces with 5 Pa, edges with 3 Pa and 1 Ti, and corners with 3 Pa. Through its 6 S, Ti shares edges with 6 Pa, and corners with 6 Pa.", "The relaxed crystal is itself among the listed phases, one built by analogy with a form of U₈TiS₁₇.", "Any gap is under 0.05 eV, as the valence and conduction bands touch or nearly do. They are at most 0.01 eV apart. r²SCAN puts the filled 5f levels of protactinium too high and the empty ones too low, which can close a gap, and then makes its magnetic order unreliable.", "Spin–orbit coupling's change in the states at the Fermi level is so large that it may come from a sharp peak in the density of states, and is then unreliable."]}, "run_times": {"relaxation_and_ground_state": ["The learned potential PET-MAD, first guess at the structure, which DFT may not use (26 atoms): 20 s on 4 vCPUs (Intel Xeon).", "r²SCAN single point, 32 runs: from 13 s (26 atoms, 18 k-points, spin-polarised) to 2.6 min (52 atoms, 36 k-points, spin-polarised, light settings) on 16 vCPUs, summing to 31 min.", "r²SCAN relaxation (26 atoms, 72 k-points, spin-polarised, 7 steps): 5.4 min on 16 vCPUs (AMD EPYC).", "r²SCAN single point, 9 runs (spin-polarised): from 56 s (26 atoms, 72 k-points, light settings) to 16 min (52 atoms, 36 k-points, light settings) on 16 vCPUs, summing to 49 min.", "r²SCAN relaxation, 3 runs (spin-polarised): from 60 s (26 atoms, 72 k-points, 5 steps) to 2.2 min (52 atoms, 36 k-points, 6 steps) on 16 vCPUs, summing to 5.0 min.", "r²SCAN single point with band energies, 3 runs (26 atoms, 180 k-points, spin-polarised): from 2.5 min (bands at 15 k-points) to 11 min (bands at 152 k-points) on 16 vCPUs, summing to 17 min.", "r²SCAN single point with density of states (26 atoms, 36 k-points, 288-point k-mesh for the density of states, spin-polarised): 2.8 min on 16 vCPUs (Intel Xeon).", "r²SCAN+SOC single point with density of states (26 atoms, 36 k-points, 288-point k-mesh for the density of states): 39 min on 16 vCPUs (Intel Xeon).", "Together these used 40 vCPU-hours."]}}